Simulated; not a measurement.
{"formula": "CuInCrTe3", "space_group": "P2_1/m", "property": "relaxed structure and formation energy", "method": {"name": "r²SCAN+rVV10", "program": "dft"}, "notes": ["The values with spin–orbit coupling rest on a further run, with no atom moved and the spins started along c. All the others leave it out.", "The hull is built from a list of measured and predicted phases of these elements, in the same method. Most of those were relaxed by a learned potential and then loosely by DFT, which in a few left the potential's cell as it was.", "In our tests the cohesive energies of 22 transition metals missed by 0.4 eV per atom on average, and a compound carries its elements' errors in proportion.", "The states at the Fermi level are averaged over about 0.1 eV.", "A label such as Te1 counts that element's sites, in the structure's order.", "Our list of phases has no other structure of this formula, so none was compared.", "r²SCAN+rVV10 can give a metal moments that are too large, or that the real one lacks, and can choose the wrong order."], "caution": "Some of these results are doubtful; see the notes after them.", "structure": {"cell": {"a": 8.3, "b": 4.013, "c": 9.525, "beta": 106.71}, "sites": [["Cu", "2e", 0.0732, 0.25, 0.0781], ["In", "2e", 0.2057, 0.25, 0.7507], ["Cr", "2e", 0.6781, 0.25, 0.6586], ["Te", "2e", 0.1009, 0.25, 0.3609], ["Te", "2e", 0.5542, 0.25, 0.359], ["Te", "2e", 0.7454, 0.25, 0.9621]], "relaxed_in": "r²SCAN+rVV10", "before_relaxation": {"source": "a calculated one from the Alexandria database", "space_group": "P2_1/m", "cell": {"a": 8.316, "b": 3.965, "c": 10.25, "beta": 111.68}, "sites": [["Cu", "2e", 0.075, 0.25, 0.0935], ["In", "2e", 0.256, 0.25, 0.7855], ["Cr", "2e", 0.693, 0.25, 0.6631], ["Te", "2e", 0.0858, 0.25, 0.3505], ["Te", "2e", 0.5493, 0.25, 0.3754], ["Te", "2e", 0.7378, 0.25, 0.9428]]}}, "values": {"formation_energy_eV_per_atom": -0.281, "energy_above_hull_meV_per_atom": 93, "cohesive_energy_eV_per_atom": 3.29, "band_gap_eV": 0.0, "states_at_fermi_level_per_eV_per_atom": 0.33, "unenhanced_sommerfeld_coefficient_mJ_per_K2_per_mol_of_atoms": 0.78, "density_g_per_cm3": 6.7, "volume_Å3_per_atom": 25.32, "magnetic_order": "antiferromagnetic", "kind_of_order_is_decided_in_this_method": true, "net_moment_μB_per_formula_unit": 0.0, "formation_energy_with_spin_orbit_eV_per_atom": -0.278, "band_gap_with_spin_orbit_eV": 0.0, "states_at_fermi_level_with_spin_orbit_per_eV_per_atom": 0.31, "dimensions_of_bonding": 3, "is_polar": false, "nearest_neighbours_Å": {"Cu–Cu": 2.58, "Cu–Te": 2.6, "Cr–Te": 2.74, "In–Te": 3.17}, "neighbours": {"Cu": "2 Cu at 2.58 Å and 4 Te (2 at 2.60, 1 at 2.63 and 1 at 2.64 Å) [CuTe₄ tetrahedron, angles 101 to 121°]", "In": "7 Te at 3.17 to 3.56 Å", "Cr": "6 Te at 2.74 to 2.78 Å [CrTe₆ octahedron, angles 84 to 98°]", "Te1": "1 Cu at 2.64 Å, 2 Cr at 2.76 Å and 3 In (2 at 3.17 and 1 at 3.56 Å)", "Te2": "3 Cr (1 at 2.74 and 2 at 2.75 Å) and 2 In at 3.21 Å", "Te3": "3 Cu (2 at 2.60 and 1 at 2.63 Å), 1 Cr at 2.78 Å and 2 In at 3.32 Å"}, "shortest_distances_of_other_pairs_Å": {"Cu–Cr": 3.41, "Cu–In": 3.59}, "lowest_mixture_of_other_formulas": [{"formula": "CuCr2Te4", "space_group": "Fd-3m", "share_of_atoms": 0.583, "formation_energy_eV_per_atom": -0.391, "structure_is_from": "the Materials Project"}, {"formula": "InTe", "space_group": "R3m", "share_of_atoms": 0.333, "formation_energy_eV_per_atom": -0.439, "structure_is_by_analogy": true}, {"formula": "Cu", "share_of_atoms": 0.083}], "energy_above_that_mixture_meV_per_atom": 93}, "notes_on_the_results": {"notes": ["DFT reaches this structure both by itself and after a learned potential has taken the relaxation's first steps. No distortion of lower symmetry was looked for, except any that an order of spins or orbitals brings, so the crystal may be unstable against one.", "The crystal's relaxation moved far from the starting structure.", "Through its 4 Te, Cu shares edges with 2 Cu, 3 In and 2 Cr, and corners with 2 Cu (Cu–Te–Cu 101°), 3 In and 1 Cr. Through its 7 Te, In shares faces with 2 In, edges with 3 Cu, 2 In and 4 Cr, and corners with 3 Cu and 6 Cr. Through its 6 Te, Cr shares edges with 2 Cu, 4 In and 4 Cr, and corners with 1 Cu and 6 In.", "The formation energy is relative to fcc Cu, fcc In, antiferromagnetic bcc Cr and trigonal Te."], "on_the_method": {"known_error": "On compounds with a large volume per atom in our tests, it missed measured formation enthalpies by 0.06 eV per atom and volumes by 1.7% on average. Its competing phases and elements may have used any of our builds. Put on one zero, their energies agreed within 0.13 meV per atom in nine of ten, but about one magnetic run in fifty ended in another state."}}, "run_times": {"relaxation_and_ground_state": ["The learned potential PET-OMat, first guess at the structure, which DFT may not use (12 atoms): 9 s on 4 vCPUs (Intel Xeon).", "r²SCAN+rVV10 single point, 2 runs (12 atoms, spin-polarised): 22 s (36 k-points) and 30 s (32 k-points) on 4 vCPUs.", "r²SCAN+rVV10 single point, 19 runs (spin-polarised): from 10 s (12 atoms, 120 k-points, light settings) to 49 s (24 atoms, 144 k-points) on 16 vCPUs, summing to 7.3 min.", "r²SCAN+rVV10 relaxation, 4 runs (spin-polarised): from 9 s (12 atoms, 48 k-points, 2 steps) to 49 s (12 atoms, 120 k-points, 8 steps) on 16 vCPUs, summing to 2.1 min.", "r²SCAN+rVV10 single point with band energies (24 atoms, 144 k-points, bands at 135 k-points, spin-polarised): 2.3 min on 16 vCPUs (AMD EPYC).", "r²SCAN+rVV10 single point with density of states (24 atoms, 36 k-points, 288-point k-mesh for the density of states, spin-polarised): 54 s on 16 vCPUs (AMD EPYC).", "r²SCAN+rVV10+SOC single point with density of states (24 atoms, 36 k-points, 288-point k-mesh for the density of states): 3.0 min on 16 vCPUs (AMD EPYC).", "Together these used 4.2 vCPU-hours."]}}